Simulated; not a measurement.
{"formula": "CsHgPuSe3", "space_group": "Cmcm", "property": "electric field gradients and quadrupole couplings", "method": {"name": "r²SCAN+rVV10", "program": "dft", "known_error": "These runs use the DFT code's usual PAW data, as the ground state did."}, "notes": ["The gradients are for atoms at rest. Vzz is the tensor's principal value of largest size. A coupling is the size of eQVzz/h, for the isotope's tabulated quadrupole moment Q (Stone, IAEA, INDC(NDS)-0833, 2021). A site's number counts its element's sites in the structure's order.", "Spin–orbit coupling is left out, which can move the gradients at and beside Hg and Pu. In our tests it moved some heavy elements' by next to nothing, and Bi's in Bi₂Se₃ by over half.", "We haven't compared a gradient at Hg with measurement, so the known error doesn't cover it.", "The gradients are those of the magnetic state, whose order, uneven filling of the orbitals or slight distortion can give a site a gradient or an asymmetry that the structure's symmetry forbids. Where it makes a site's atoms differ, the largest is given. An NQR line leaves out the hyperfine field of that order, which would split it.", "The remaining notes are on the crystal's structure and ground state.", "A partly filled 5f shell has several states in r²SCAN, and a calculation can end in one that is up to 0.1 eV per atom above the lowest, with another gap and another ranking of the magnetic orders.", "r²SCAN puts the filled 5f levels of plutonium too high and the empty ones too low, so the real gap may be much wider than r²SCAN's.", "r²SCAN+rVV10 can choose the wrong magnetic order, or give one to a crystal that really has none."], "caution": "The crystal's structure or ground state is in some doubt; see the notes after the results.", "structure": {"cell": {"a": 4.316, "b": 15.777, "c": 11.178}, "sites": [["Cs", "4c", 0, 0.2563, 0.25], ["Hg", "4c", 0, 0.547, 0.25], ["Pu", "4a", 0, 0, 0], ["Se", "4c", 0, 0.9382, 0.25], ["Se", "8f", 0, 0.3761, 0.5444]], "relaxed_in": "r²SCAN+rVV10", "starting_structure": "a calculated one, made by putting other elements into a structure from the Materials Project or the Crystallography Open Database and relaxing it with the learned potential PET-OMat"}, "values": {"sites": {"Cs": {"Vzz_1e21_V_per_m2": 4.46, "asymmetry": 0.02, "isotope": "133Cs", "quadrupole_coupling_size_MHz": 0.37, "highest_NQR_line_MHz": 0.079}, "Hg": {"Vzz_1e21_V_per_m2": -19.5, "asymmetry": 0.24, "Vzz_axis": "along c", "isotope": "201Hg", "quadrupole_coupling_size_MHz": 183, "highest_NQR_line_MHz": 92.3}, "Pu": {"Vzz_1e21_V_per_m2": null}, "Se1": {"Vzz_1e21_V_per_m2": -16.8, "asymmetry": 0.69}, "Se2": {"Vzz_1e21_V_per_m2": 26.1, "asymmetry": 0.02}}}, "ground_state": {"method": "r²SCAN+rVV10", "program": "dft", "energy_above_hull_meV_per_atom": 0, "magnetic_order": "ferromagnetic", "kind_of_order_is_decided_in_this_method": false}, "notes_on_the_results": {"notes": ["In 10²¹ V/m², Vzz comes out as +14.8 (asymmetry 0.67) at Pu. That isn't given as a value, since the f shell may be partly filled, and this calculation can't be relied on for which of its orbitals are filled.", "The remaining notes are on the crystal's structure and ground state.", "The ground state's moments on plutonium are the spins alone, without the orbital moments that spin–orbit coupling brings. The real moments on plutonium, and their order, may be quite different, or they may vanish.", "The magnetic order is undecided, since the lowest states are too close to rank with confidence."]}, "run_times": {"this_property": ["r²SCAN+rVV10 single point with electric field gradients (12 atoms, 120 k-points, spin-polarised): 1.9 min on 4 vCPUs (Intel Xeon)."]}}